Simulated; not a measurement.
{"formula": "Ca6Ga2Al", "space_group": "Immm", "property": "Bader charges", "method": {"name": "r²SCAN, with Bader's analysis of the density", "program": "our DFT code", "known_error": "In our tests on over 100 crystals, our DFT code's and VASP's mean charges of an element differed by 0.01 e in the median, and by about 0.3 e at most, in perchlorates, where our DFT code's match a calculation with all the electrons."}, "notes": ["Sites are numbered by element in the order of the structure's list, and are given only where an element's atoms differ by 0.05 e or more.", "A Bader charge is not an oxidation state: in a salt it's usually smaller, and in an alloy it also counts how the atoms share the space.", "Our own script averages the atoms' charges, and gives any maximum of the density on a bond between two like atoms of a non-metal or metalloid to those atoms."], "caution": "Some of these results are doubtful; see the notes after them.", "structure": {"cell": {"a": 9.982, "b": 10.077, "c": 11.087}, "sites": [["Ca", "8l", 0, 0.3124, 0.2517], ["Ca", "8m", 0.1842, 0, 0.1624], ["Ca", "8n", 0.2808, 0.321, 0], ["Ga", "4g", 0, 0.1903, 0], ["Ga", "4i", 0, 0, 0.3846], ["Al", "2b", 0, 0.5, 0.5], ["Al", "2d", 0.5, 0, 0.5]], "relaxed_in": "r²SCAN", "starting_structure": "a calculated one from the Alexandria database"}, "values": {"mean_charges_e": null}, "ground_state": {"method": "r²SCAN", "program": "our DFT code", "energy_above_hull_meV_per_atom": 44, "magnetic_order": "ferromagnetic", "kind_of_order_is_decided_in_this_method": false}, "notes_on_the_results": {"notes": ["A run for this analysis departs from the ground state's: a moment differs by 0.38 μB. So one of the two isn't converged, or they are in different states. For that reason its figures, which follow, don't count as the crystal's values.", "Bader charges, in e, as each element's mean: Ca +1.22, Ga −2.36 and Al −2.58.", "Where an element's atoms differ, their charges by site are: Ca1 +1.17, Ca2 +1.21, Ca3 +1.27, Ga1 −2.53, Ga2 −2.20, Al1 −3.17 and Al2 −1.99.", "The atoms' regions have mean volumes, in Å³, of: Ca 18.9, Ga 50.7 and Al 64.1.", "The remaining notes are on the crystal's structure and ground state.", "The magnetic order is undecided, since no order with opposed spins was tried. DFT often gives a metal weak moments that the real one lacks, so this one's may not be real."]}, "run_times": {"this_property": ["Our DFT code, r²SCAN single point with Bader charges, 2 runs (18 atoms, 192 k-points, spin-polarised): 1.7 to 2.3 min each on 16 vCPUs (AMD EPYC)."]}}